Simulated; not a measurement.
{"formula": "Pu2TcAu", "space_group": "P4/mmm", "property": "relaxed structure and formation energy", "method": {"name": "r²SCAN", "program": "dft", "known_error": "On compounds of Pa to Cm in our tests, with or without rVV10, it missed over 50 measured formation enthalpies by 0.07 to 0.08 eV per atom and 147 volumes by 2.2% on average."}, "notes": ["A learned potential took the relaxation's first steps, and DFT finished it. No distortion of lower symmetry was looked for, except any that an order of spins or orbitals brings, so the crystal may be unstable against one.", "The values with spin–orbit coupling rest on a further run, with no atom moved and the spins started along c. All the others leave it out. With Pa to Cm we haven't tested the coupling's effect on the formation energy against measurement, and it can differ much between functionals and between programs.", "The hull is built from a list of measured and predicted phases of these elements, in the same method. Most of those were relaxed by a learned potential and then loosely by DFT, which in a few left the potential's cell as it was.", "In our tests the cohesive energies of 22 transition metals missed by 0.4 eV per atom on average, and a compound carries its elements' errors in proportion.", "In our tests the cohesive energies of Th to Cm missed by up to 1 eV per atom.", "The density takes Tc's mass number as 98.", "The density takes Pu's mass number as 244.", "The states at the Fermi level are averaged over about 0.1 eV.", "Our list of phases has no other structure of this formula, so none was compared.", "A partly filled 5f shell has several states in r²SCAN, and a calculation can end in one that is up to 0.1 eV per atom above the lowest, with another gap and another ranking of the magnetic orders. In our tests, r²SCAN's volumes for metals with moments on plutonium ran from 6% too small to 10% too large.", "The moments on plutonium are the spins alone, without the orbital moment, which opposes the spin and is usually as large or larger. The real moments on plutonium, and their order, may be quite different, and in many such metals they vanish. With five 5f electrons plutonium's real moment is about 1 μB at most, and with six it is zero, so a larger spin here doesn't mean a larger real moment.", "DFT can miss strong correlation in the 5f bands of plutonium, so the real states at the Fermi level may be quite different.", "r²SCAN can give a metal moments that are too large, or that the real one lacks, and can choose the wrong order."], "caution": "Some of these results are doubtful; see the notes after them.", "values": {"formation_energy_eV_per_atom": -0.299, "energy_above_hull_meV_per_atom": 39, "cohesive_energy_eV_per_atom": 4.34, "band_gap_eV": 0.0, "states_at_fermi_level_per_eV_per_atom": 1.27, "unenhanced_sommerfeld_coefficient_mJ_per_K2_per_mol_of_atoms": 2.99, "density_g_per_cm3": 15.14, "volume_Å3_per_atom": 21.47, "magnetic_order": "ferrimagnetic", "kind_of_order_is_decided_in_this_method": true, "net_moment_μB_per_formula_unit": 10.01, "formation_energy_with_spin_orbit_eV_per_atom": -0.3, "band_gap_with_spin_orbit_eV": 0.0, "states_at_fermi_level_with_spin_orbit_per_eV_per_atom": 1.65, "dimensions_of_bonding": 3, "is_polar": false, "nearest_neighbours_Å": {"Pu–Tc": 2.95, "Pu–Au": 3.19}, "neighbours": {"Pu": "4 Tc at 2.95 Å, 4 Au at 3.19 Å and 4 Pu at 3.25 Å", "Tc": "8 Pu at 2.95 Å and 4 Tc at 3.25 Å [cuboctahedron]", "Au": "8 Pu at 3.19 Å and 4 Au at 3.25 Å [cuboctahedron]"}, "lowest_mixture_of_other_formulas": [{"formula": "PuAu", "space_group": "Pnma", "share_of_atoms": 0.5, "formation_energy_eV_per_atom": -0.634, "structure_is_by_analogy": true}, {"formula": "Pu5Tc3", "space_group": "P4/mmm", "share_of_atoms": 0.4, "formation_energy_eV_per_atom": -0.053, "structure_is_from": "Alexandria"}, {"formula": "Tc", "share_of_atoms": 0.1}], "energy_above_that_mixture_meV_per_atom": 39}, "structure": {"cell": {"a": 3.247, "c": 8.146}, "sites": [["Pu", "2g", 0, 0, 0.2273], ["Tc", "1c", 0.5, 0.5, 0], ["Au", "1d", 0.5, 0.5, 0.5]], "relaxed_in": "r²SCAN", "before_relaxation": {"source": "a calculated one from the Alexandria database", "space_group": "P4/mmm", "cell": {"a": 3.256, "c": 8.016}, "sites": [["Pu", "2g", 0, 0, 0.2238], ["Tc", "1c", 0.5, 0.5, 0], ["Au", "1d", 0.5, 0.5, 0.5]]}}, "notes_on_the_results": {"notes": ["The formation energy is relative to distorted δ-Pu (not its usual form, antiferromagnetic in r²SCAN, unlike the real metal), hcp Tc and fcc Au.", "Technetium and plutonium have no stable isotopes, so this crystal is radioactive.", "Spin–orbit coupling's change in the states at the Fermi level is so large that it may come from a sharp peak in the density of states, and is then unreliable."]}, "run_times": {"relaxation_and_ground_state": ["The learned potential PET-OMat, first guess at the structure, which DFT may not use (4 atoms): 8 s on 4 vCPUs (AMD EPYC).", "r²SCAN single point, 15 runs (spin-polarised): from 9 s (4 atoms, 100 k-points) to 3.1 min (8 atoms, 288 k-points, light settings) on 4 vCPUs, summing to 15 min.", "r²SCAN single point (8 atoms, 1,200 k-points, spin-polarised): 53 s on 16 vCPUs (Intel Xeon).", "r²SCAN relaxation, 3 runs (4 atoms, 432 k-points, spin-polarised): from 78 s (2 steps) to 2.5 min (9 steps) on 4 vCPUs, summing to 6.1 min.", "r²SCAN relaxation, 3 runs (spin-polarised): from 35 s (8 atoms, 256 k-points, 6 steps) to 2.8 min (4 atoms, 2,400 k-points, 5 steps) on 16 vCPUs (Intel Xeon), summing to 5.5 min.", "r²SCAN single point with band energies (4 atoms, 2,400 k-points, bands at 243 k-points, spin-polarised): 38 s on 16 vCPUs (Intel Xeon).", "r²SCAN single point with density of states (4 atoms, 1,600 k-points, spin-polarised): 3.0 min on 4 vCPUs (Intel Xeon).", "r²SCAN+SOC single point with density of states (4 atoms, 1,600 k-points): 4.8 min on 16 vCPUs (Intel Xeon).", "Together these used 4.8 vCPU-hours."]}}